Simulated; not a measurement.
{"series": "Knocking the modifier's own atom off bare Ge(100), with buckled dimers (p(2×2)), along the normal (16 in the cell, or 12.5 per nm²)", "what_changes": "the modifier, and with it the site", "about": "These values are gathered from the members' own records, and the series may have further members that aren't given here. A pair of members is compared in the methods that have both. The methods disagree on it if two put it in opposite orders, each by more than any stated margin, and it's otherwise too close to tell if one is within that margin. Signs are counted likewise. A percentage is null where the mean size is within the margin. Agreement between methods doesn't show that they're right.", "quantities": [{"quantity": "the least kick that takes it off, in eV", "methods_and_checks": ["Molecular dynamics in r²SCAN in VASP, on few k-points, with each threshold found to within 3%. Where surfaces are compared, each has one site, chosen for its few bonds to the host, and beside a foreign atom if any is. It needn't be the easiest site. A group's atoms all get the same velocity, and the threshold for a recoil of just one of them could be quite different. A sample was searched again in other functionals. Three thresholds in r²SCAN were checked against electron-beam damage. A threshold's largest part is the energy to free an atom, which was checked by 24 elements' cohesive energies, without zero-point or spin–orbit terms. In r²SCAN those are a mean of 0.36 eV (6%) off, and the differences between elements 0.51 eV (25%), of which 94% have the right sign. The three thresholds meet the marks that were set beforehand, but those differences miss theirs, of 20%, so a comparison between elemental solids is rough."], "members": [{"member": "added Br: Br from atom 76, with 1 bond to Ge", "r²SCAN": 4.49}, {"member": "added Cl: Cl from atom 82, with 1 bond to Ge", "r²SCAN": 4.55}, {"member": "added F: F from atom 43, with 1 bond to Ge", "r²SCAN": 5.3}]}, {"quantity": "the frozen removal energy, in eV", "methods_and_checks": ["In VASP, on few k-points. The energy to take the kicked atoms far away with every atom frozen, theirs and the slab's, as single points on the r²SCAN structure. The slab and the free atoms are each neutral, and each the lowest that a few starting spins led to. The other methods start from r²SCAN's electronic states, and only rVV10 has long-range dispersion. Nothing relaxes, so it's more than a desorption energy. It can't be measured."], "members": [{"member": "added Br: Br from atom 76, with 1 bond to Ge", "r²SCAN": 3.08, "r²SCAN+rVV10": 3.23, "PBEsol": 3.24, "RPBE": 2.63, "HSE06": 2.98}, {"member": "added Cl: Cl from atom 82, with 1 bond to Ge", "r²SCAN": 3.56, "r²SCAN+rVV10": 3.67, "PBEsol": 3.79, "RPBE": 3.24, "HSE06": 3.54}, {"member": "added F: F from atom 43, with 1 bond to Ge", "r²SCAN": 4.91, "r²SCAN+rVV10": 4.96, "PBEsol": 5.21, "RPBE": 4.62, "HSE06": 4.73}], "agreement": {"margin": 0.1, "all methods": {"on_each_member's_sign": {"agree": 3, "disagree": 0}, "on_each_pair's_order": {"agree": 3, "disagree": 0}}, "r²SCAN+rVV10 against r²SCAN": {"on_each_member's_sign": {"agree": 3, "disagree": 0}, "on_each_pair's_order": {"agree": 3, "disagree": 0}, "mean_difference": 0.103, "mean_absolute_difference_as_percent_of_the_mean_size": 2.7, "mean_absolute_difference_in_changes_between_members_as_percent_of_their_mean_size": 5.5}, "PBEsol against r²SCAN": {"on_each_member's_sign": {"agree": 3, "disagree": 0}, "on_each_pair's_order": {"agree": 3, "disagree": 0}, "mean_difference": 0.23, "mean_absolute_difference_as_percent_of_the_mean_size": 6.0, "mean_absolute_difference_in_changes_between_members_as_percent_of_their_mean_size": 7.7}, "RPBE against r²SCAN": {"on_each_member's_sign": {"agree": 3, "disagree": 0}, "on_each_pair's_order": {"agree": 3, "disagree": 0}, "mean_difference": -0.353, "mean_absolute_difference_as_percent_of_the_mean_size": 9.2, "mean_absolute_difference_in_changes_between_members_as_percent_of_their_mean_size": 8.7}, "HSE06 against r²SCAN": {"on_each_member's_sign": {"agree": 3, "disagree": 0}, "on_each_pair's_order": {"agree": 3, "disagree": 0}, "mean_difference": -0.1, "mean_absolute_difference_as_percent_of_the_mean_size": 2.6, "mean_absolute_difference_in_changes_between_members_as_percent_of_their_mean_size": 8.7}}}]}